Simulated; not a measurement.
{"series": "Core levels after adsorption of W(CO)6 on hydroxylated crystalline oxides", "what_changes": "the oxide", "about": "These values are gathered from the members' own records, and the series may have further members that aren't given here. A pair of members is compared in the methods that have both. The methods disagree on it if two put it in opposite orders, each by more than any stated margin, and it's otherwise too close to tell if one is within that margin. Signs are counted likewise. A percentage is null where the mean size is within the margin. Agreement between methods doesn't show that they're right.", "quantities": [{"quantity": "W 4f7/2 binding energy from the clean face's vacuum level, in eV", "methods_and_checks": ["Plane-wave PAW DFT in VASP 6.6.1, as the difference of total energies with and without a core hole, corrected on a surface for the hole's periodic images. Each functional takes the same structure, which r²SCAN+rVV10 in our DFT code relaxed, mostly from a learned potential's proposal. Each element's binding energies are tied to one measured line, so the functionals' agreement on their size shows little, and it's their changes between members that test them. The runs have a frozen core, and on our test molecules r²SCAN's 2p shifts of Al, Si, P and S were on average 6 to 7% larger than all-electron PySCF's, by up to 0.6 eV, and some metals' were off by as large a share or more. A small shift whose initial- and final-state parts nearly cancel can be off by a larger one. A member with unlike atoms of an element gives the sort that its note names. Unless the quantity names an element, that atom can be of another element from one member to the next, as the one that binds comes first. Outside metals each face has its own zero, its vacuum level, so a change of binding energy between faces includes that of their potentials, and spectra wouldn't show it as it stands. Members can differ in their site and coverage, and their own records have the known errors."], "members": [{"member": "hydroxylated monoclinic ZrO₂(-111), with 4.5 bridging OH per nm²", "note": "4f7/2 of W in W(CO)6, bonded to 6 C; its sort is unchecked against measurements", "r²SCAN": 37.48, "HSE06": 37.23, "PBEsol": 37.37}, {"member": "hydroxylated monoclinic HfO₂(-111), with 2.3 terminal OH and 2.3 bridging OH per nm²", "note": "4f7/2 of W in W(CO)6, bonded to 6 C; its sort is unchecked against measurements", "r²SCAN": 36.52, "HSE06": 36.3, "PBEsol": 36.42}], "agreement": {"margin": 0.1, "all methods": {"on_each_member's_sign": {"agree": 2, "disagree": 0}, "on_each_pair's_order": {"agree": 1, "disagree": 0}}, "HSE06 against r²SCAN": {"on_each_member's_sign": {"agree": 2, "disagree": 0}, "on_each_pair's_order": {"agree": 1, "disagree": 0}, "mean_difference": -0.235, "mean_absolute_difference_as_percent_of_the_mean_size": 0.6, "mean_absolute_difference_in_changes_between_members_as_percent_of_their_mean_size": 3.1}, "PBEsol against r²SCAN": {"on_each_member's_sign": {"agree": 2, "disagree": 0}, "on_each_pair's_order": {"agree": 1, "disagree": 0}, "mean_difference": -0.105, "mean_absolute_difference_as_percent_of_the_mean_size": 0.3, "mean_absolute_difference_in_changes_between_members_as_percent_of_their_mean_size": 1.0}}}, {"quantity": "O 1s binding energy from the clean face's vacuum level, in eV", "methods_and_checks": ["Plane-wave PAW DFT in VASP 6.6.1, as the difference of total energies with and without a core hole, corrected on a surface for the hole's periodic images. Each functional takes the same structure, which r²SCAN+rVV10 in our DFT code relaxed, mostly from a learned potential's proposal. Each element's binding energies are tied to one measured line, so the functionals' agreement on their size shows little, and it's their changes between members that test them. The runs have a frozen core, and on our test molecules r²SCAN's 2p shifts of Al, Si, P and S were on average 6 to 7% larger than all-electron PySCF's, by up to 0.6 eV, and some metals' were off by as large a share or more. A small shift whose initial- and final-state parts nearly cancel can be off by a larger one. A member with unlike atoms of an element gives the sort that its note names. Unless the quantity names an element, that atom can be of another element from one member to the next, as the one that binds comes first. Outside metals each face has its own zero, its vacuum level, so a change of binding energy between faces includes that of their potentials, and spectra wouldn't show it as it stands. Members can differ in their site and coverage, and their own records have the known errors."], "members": [{"member": "hydroxylated monoclinic ZrO₂(-111), with 4.5 bridging OH per nm²", "note": "1s of O in W(CO)6, bonded to C, and to Zr of the surface; its sort is unchecked against measurements", "r²SCAN": 539.04, "HSE06": 539.03, "PBEsol": 538.99}, {"member": "hydroxylated monoclinic HfO₂(-111), with 2.3 terminal OH and 2.3 bridging OH per nm²", "note": "1s of O in W(CO)6, bonded to C, and to Hf of the surface; the mean of 1 at 536.51 and 2 at 538.14 in r²SCAN; its sort is unchecked against measurements", "r²SCAN": 537.6, "HSE06": 537.57, "PBEsol": 537.6}], "agreement": {"margin": 0.1, "all methods": {"on_each_member's_sign": {"agree": 2, "disagree": 0}, "on_each_pair's_order": {"agree": 1, "disagree": 0}}, "HSE06 against r²SCAN": {"on_each_member's_sign": {"agree": 2, "disagree": 0}, "on_each_pair's_order": {"agree": 1, "disagree": 0}, "mean_difference": -0.02, "mean_absolute_difference_as_percent_of_the_mean_size": 0.0, "mean_absolute_difference_in_changes_between_members_as_percent_of_their_mean_size": 1.4}, "PBEsol against r²SCAN": {"on_each_member's_sign": {"agree": 2, "disagree": 0}, "on_each_pair's_order": {"agree": 1, "disagree": 0}, "mean_difference": -0.025, "mean_absolute_difference_as_percent_of_the_mean_size": 0.0, "mean_absolute_difference_in_changes_between_members_as_percent_of_their_mean_size": 3.5}}}, {"quantity": "C 1s binding energy from the clean face's vacuum level, in eV", "methods_and_checks": ["Plane-wave PAW DFT in VASP 6.6.1, as the difference of total energies with and without a core hole, corrected on a surface for the hole's periodic images. Each functional takes the same structure, which r²SCAN+rVV10 in our DFT code relaxed, mostly from a learned potential's proposal. Each element's binding energies are tied to one measured line, so the functionals' agreement on their size shows little, and it's their changes between members that test them. The runs have a frozen core, and on our test molecules r²SCAN's 2p shifts of Al, Si, P and S were on average 6 to 7% larger than all-electron PySCF's, by up to 0.6 eV, and some metals' were off by as large a share or more. A small shift whose initial- and final-state parts nearly cancel can be off by a larger one. A member with unlike atoms of an element gives the sort that its note names. Unless the quantity names an element, that atom can be of another element from one member to the next, as the one that binds comes first. Outside metals each face has its own zero, its vacuum level, so a change of binding energy between faces includes that of their potentials, and spectra wouldn't show it as it stands. Members can differ in their site and coverage, and their own records have the known errors."], "members": [{"member": "hydroxylated monoclinic ZrO₂(-111), with 4.5 bridging OH per nm²", "note": "1s of C in W(CO)6, bonded to O and W; its own record has a doubt; its sort is unchecked against measurements. Its energy was slow to settle, probably as electrons drifted into a level that the hole pulls down, so every functional's value may include some or all of that transfer.", "r²SCAN": 292.77, "HSE06": 293.17, "PBEsol": 292.7}, {"member": "hydroxylated monoclinic HfO₂(-111), with 2.3 terminal OH and 2.3 bridging OH per nm²", "note": "1s of C in W(CO)6, bonded to O and W, and to O of the surface; its own record has a doubt; its sort is unchecked against measurements. Its energy was slow to settle, probably as electrons drifted into a level that the hole pulls down, so every functional's value may include some or all of that transfer.", "r²SCAN": 292.25, "HSE06": 292.56, "PBEsol": 292.23}], "agreement": {"margin": 0.1, "all methods": {"on_each_member's_sign": {"agree": 2, "disagree": 0}, "on_each_pair's_order": {"agree": 1, "disagree": 0}}, "HSE06 against r²SCAN": {"on_each_member's_sign": {"agree": 2, "disagree": 0}, "on_each_pair's_order": {"agree": 1, "disagree": 0}, "mean_difference": 0.355, "mean_absolute_difference_as_percent_of_the_mean_size": 0.1, "mean_absolute_difference_in_changes_between_members_as_percent_of_their_mean_size": 17.3}, "PBEsol against r²SCAN": {"on_each_member's_sign": {"agree": 2, "disagree": 0}, "on_each_pair's_order": {"agree": 1, "disagree": 0}, "mean_difference": -0.045, "mean_absolute_difference_as_percent_of_the_mean_size": 0.0, "mean_absolute_difference_in_changes_between_members_as_percent_of_their_mean_size": 9.6}}}, {"quantity": "shift from the substrate's own line, of a surface atom that the species has changed, in eV", "methods_and_checks": ["Plane-wave PAW DFT in VASP 6.6.1, as the difference of total energies with and without a core hole, corrected on a surface for the hole's periodic images. Each functional takes the same structure, which r²SCAN+rVV10 in our DFT code relaxed, mostly from a learned potential's proposal. Each element's binding energies are tied to one measured line, so the functionals' agreement on their size shows little, and it's their changes between members that test them. The runs have a frozen core, and on our test molecules r²SCAN's 2p shifts of Al, Si, P and S were on average 6 to 7% larger than all-electron PySCF's, by up to 0.6 eV, and some metals' were off by as large a share or more. A small shift whose initial- and final-state parts nearly cancel can be off by a larger one. A member with unlike atoms of an element gives the sort that its note names. Unless the quantity names an element, that atom can be of another element from one member to the next, as the one that binds comes first. Outside metals each face has its own zero, its vacuum level, so a change of binding energy between faces includes that of their potentials, and spectra wouldn't show it as it stands. Members can differ in their site and coverage, and their own records have the known errors."], "members": [{"member": "hydroxylated monoclinic ZrO₂(-111), with 4.5 bridging OH per nm²", "note": "3d5/2 of surface Zr bonded to 6 O, and to O of the species; its sort is unchecked against measurements", "r²SCAN": -0.21, "HSE06": -0.21, "PBEsol": -0.18}, {"member": "hydroxylated monoclinic HfO₂(-111), with 2.3 terminal OH and 2.3 bridging OH per nm²", "note": "4f7/2 of surface Hf bonded to 6 O, and to O of the species; its sort is unchecked against measurements", "r²SCAN": 0.09, "HSE06": 0.11, "PBEsol": 0.07}], "agreement": {"margin": 0.1, "all methods": {"on_each_member's_sign": {"agree": 1, "disagree": 0, "too_close_to_tell": 1}, "on_each_pair's_order": {"agree": 1, "disagree": 0}}, "HSE06 against r²SCAN": {"on_each_member's_sign": {"agree": 1, "disagree": 0, "too_close_to_tell": 1}, "on_each_pair's_order": {"agree": 1, "disagree": 0}, "mean_difference": 0.01, "mean_absolute_difference_as_percent_of_the_mean_size": 6.7, "mean_absolute_difference_in_changes_between_members_as_percent_of_their_mean_size": 6.7}, "PBEsol against r²SCAN": {"on_each_member's_sign": {"agree": 1, "disagree": 0, "too_close_to_tell": 1}, "on_each_pair's_order": {"agree": 1, "disagree": 0}, "mean_difference": 0.005, "mean_absolute_difference_as_percent_of_the_mean_size": 16.7, "mean_absolute_difference_in_changes_between_members_as_percent_of_their_mean_size": 16.7}}}]}